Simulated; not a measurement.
{"material": "Sc₅Si₃ on AlN(10-10)", "family": "contacts to nitride semiconductors", "design": {"semiconductor": "AlN", "face": "(10-10)", "contact": "Sc5Si3"}, "name": "Sc₅Si₃ on AlN(10-10)", "semiconductor": "AlN", "semiconductor_face": "(10-10)", "contact": "Sc5Si3", "contact_structure": "Mn₅Si₃ type", "contact_space_group": "P6_3/mcm", "spin": "none, so any magnetic order is left out", "terminating_element": null, "segregated_element": null, "method": "Periodic cells of alternating semiconductor and contact, each with two interfaces and its own orientation of the contact, which takes the strain. The learned potential PET-MAD chose each cell's endings and arrangement. Our DFT code then relaxed all but the semiconductor's middle in r²SCAN (PAW, 480 eV). A barrier joins r²SCAN's Fermi level to the bulk's HSE06 band edges through the electrostatic potential in that middle, with spin–orbit coupling in the valence edge. It and the interface energy are means of the cell's two interfaces. The interface energy is against the bulk semiconductor and the strained contact, whose strain energy is the learned potential's, at the chemical potentials given, which are in the middle of any range that is left free, and against the pure element for any added atoms. That with no reservoir has each cell at the potentials that favour it least, of those that the two crystals allow. A relaxation has settled once its forces are under 0.12 eV/Å and the next step promises under 0.03 eV, or once they are under 0.35 eV/Å and two steps have gained under 0.03 eV.", "check_against_measurements": {"summary": "This method failed its comparison with measurements on such contacts. Against published electron barriers of 13 contacts on GaN and AlN, it was 1.16 eV off (root mean square), though studies of n-type and p-type layers differ by more than that among themselves. Within one study, the difference between two contacts was 1.00 eV off, which is worse than the 0.42 eV of predicting none. AlGaN₂, BN, most compounds and interface energies are unchecked. That comparison came before the search was made to favour stoichiometric faces, and a rerun of most of its cases was still worse than predicting none. The calculated gaps of GaN and AlN are 3.15 and 5.61 eV, against a measured 3.43 (Liu et al., MRS Proceedings) and 6.02 (Physical Review B 82, 075208, 2010). So these values are this method's, and aren't known to be a real contact's.", "properties": {}}, "notes": ["with one cell, the barrier is that of the arrangement found, and another search could give a different one", "every interface is clean and at 0 K; the search lets the outer 3 to 4 Å of each crystal mix, which for a reactive metal can take up most or all of the contact, as that may be only 11 Å thick", "the search is short and can miss the lowest arrangement, and the barriers have no image lowering or band bending", "the k-mesh is shifted to leave out the zone's centre, so states at a band's very edge aren't sampled; a negative barrier means that the Fermi level lies in the band, and its size is rough", "VASP supplied the band edges' small steps from the k-mesh to the true extrema, and the spin–orbit shift", "in choosing the cells, any more or less N than a stoichiometric face has was priced at whichever end of the semiconductor's range of chemical potentials favours it least"], "electron_barrier_eV": 1.66, "hole_barrier_eV": 3.95, "hse06_band_gap_eV": 5.61, "interface_energy_J_per_m2": 1.18, "interface_energy_with_no_reservoir_J_per_m2": 1.62, "values_are": "means over the cells", "cells_without_a_result": 0, "barrier_standard_error_eV": 0.27, "barrier_standard_error_is": "from the 0.27 eV by which such a contact's cells usually scatter", "chemical_potentials_against_the_elements_eV": {"Al": -1.63, "N": -1.63, "Sc": -0.67, "Si": -1.11}, "cells": [{"contact_face": "(10-10)", "contact_strains_percent": [6.4, -5.3], "area_angstrom2": 46.3, "formula": "Al53N54Sc28Si16", "electron_barrier_eV": 1.66, "hole_barrier_eV": 3.95, "interface_energy_J_per_m2": 1.18, "rough_electron_barriers_at_the_semiconductors_upper_and_lower_faces_from_the_field_in_its_middle_eV": [1.6, 1.71], "k_mesh": [6, 4, 1], "largest_force_eV_per_angstrom": 0.1, "relaxation_settled": true, "thickest_mixed_layer_angstrom": 0.0, "contact_atoms": 44, "contact_atoms_over_3.6_angstrom_from_the_semiconductors": 32, "structure_from_the_learned_potential": {"lattice_angstrom": [[3.106, 4.974, 0.0], [-6.212, 4.974, 0.0], [1.511, -0.337, 42.849]], "species": ["Sc", "Sc", "Si", "Si", "Si", "Si", "Sc", "Sc", "Sc", "Sc", "N", "N", "Al", "Al", "N", "N", "Al", "N", "N", "Al", "Al", "N", "Al", "N", "Al", "Al", "N", "N", "N", "N", "Al", "Al", "Al", "Al", "N", "Al", "N", "Al", "N", "Al", "N", "Al", "N", "Al", "N", "Al", "N", "Al", "N", "Al", "N", "Al", "N", "Al", "N", "Al", "N", "Al", "N", "Al", "N", "Al", "N", "Al", "N", "Al", "N", "Al", "N", "Al", "N", "Al", "N", "Al", "N", "Al", "N", "Al", "N", "Al", "N", "Al", "N", "Al", "N", "Al", "N", "Al", "N", "Al", "N", "Al", "N", "Al", "Al", "Al", "N", "N", "N", "Al", "N", "Al", "N", "N", "Al", "Al", "Al", "Al", "N", "N", "N", "Al", "N", "N", "Al", "Al", "N", "Sc", "Sc", "Sc", "Si", "Si", "Sc", "Si", "Si", "Sc", "Sc", "Sc", "Sc", "Si", "Si", "Sc", "Sc", "Sc", "Sc", "Sc", "Sc", "Si", "Si", "Si", "Si", "Sc", "Sc", "Sc", "Sc", "Si", "Si", "Sc", "Sc", "Sc", "Sc"], "cartesian_positions_angstrom": [[-1.533, 5.237, -15.704], [-3.092, 2.753, -15.676], [-0.37, 2.613, -15.317], [-2.687, 7.879, -15.299], [-3.596, 4.992, -13.755], [0.521, 5.516, -13.702], [1.596, 2.76, -13.331], [-1.597, 3.203, -12.959], [-1.534, 7.172, -12.907], [0.008, 0.168, -11.578], [-3.102, 7.973, -11.438], [-0.027, 2.952, -11.344], [0.031, 4.927, -11.241], [-3.145, 4.954, -11.216], [-3.094, 3.048, -11.221], [-1.548, 5.585, -10.409], [-4.626, 7.471, -10.337], [1.512, 5.519, -10.301], [-4.627, 5.58, -10.306], [-1.565, 7.508, -10.26], [-1.58, 2.421, -10.252], [1.557, 3.068, -8.558], [-1.55, 4.985, -8.523], [-1.546, 3.089, -8.535], [-4.667, 4.994, -8.501], [1.556, 4.958, -8.498], [-1.564, 8.064, -8.515], [-0.004, 5.571, -7.641], [-3.099, 5.567, -7.64], [-0.006, 0.598, -7.626], [0.004, 2.491, -7.614], [0.002, 7.469, -7.605], [-3.113, 7.462, -7.606], [-3.103, 4.986, -5.816], [-3.106, 3.089, -5.842], [-0.001, 0.013, -5.812], [-3.109, 8.061, -5.842], [-0.001, 4.988, -5.817], [0.002, 3.09, -5.847], [-1.553, 7.475, -4.931], [-1.553, 5.576, -4.931], [1.553, 2.501, -4.931], [-4.659, 5.576, -4.931], [-1.553, 2.501, -4.931], [1.553, 5.576, -4.931], [-1.553, 4.988, -3.138], [-1.553, 3.089, -3.138], [-4.659, 4.988, -3.138], [-1.553, 8.062, -3.138], [1.553, 4.988, -3.138], [1.553, 3.089, -3.138], [-3.106, 2.501, -2.242], [0.0, 5.576, -2.242], [-3.106, 7.475, -2.242], [-3.106, 5.576, -2.242], [0.0, 2.501, -2.242], [0.0, 0.602, -2.242], [0.0, 4.988, -0.448], [0.0, 3.089, -0.448], [-3.106, 4.988, -0.448], [-3.106, 3.089, -0.448], [0.0, 0.014, -0.448], [-3.106, 8.062, -0.448], [-1.553, 2.501, 0.448], [1.553, 5.576, 0.448], [-1.553, 7.475, 0.448], [-1.553, 5.576, 0.448], [1.553, 2.501, 0.448], [-4.659, 5.576, 0.448], [1.553, 4.988, 2.242], [1.553, 3.089, 2.242], [-1.553, 4.988, 2.242], [-1.553, 3.089, 2.242], [-4.659, 4.988, 2.242], [-1.553, 8.062, 2.242], [0.0, 2.501, 3.138], [0.0, 0.602, 3.138], [-3.106, 2.501, 3.138], [0.0, 5.576, 3.138], [-3.106, 7.475, 3.138], [-3.106, 5.576, 3.138], [0.0, 0.014, 4.931], [-3.106, 8.062, 4.931], [0.0, 4.988, 4.931], [0.0, 3.089, 4.931], [-3.106, 4.988, 4.931], [-3.106, 3.089, 4.931], [1.556, 2.5, 5.817], [-4.66, 5.576, 5.842], [-1.552, 2.498, 5.811], [1.552, 5.574, 5.841], [-1.556, 7.476, 5.818], [-1.552, 5.579, 5.841], [1.552, 4.975, 7.605], [-1.549, 4.978, 7.603], [-4.658, 4.984, 7.607], [-1.554, 3.083, 7.628], [1.564, 3.081, 7.644], [-1.561, 8.06, 7.648], [0.001, 7.444, 8.489], [-3.102, 5.581, 8.518], [0.001, 2.5, 8.498], [-0.008, 0.598, 8.527], [0.006, 5.553, 8.535], [-3.106, 7.474, 8.54], [-3.096, 4.919, 10.233], [-3.116, 9.974, 10.277], [0.013, 4.978, 10.305], [-3.106, 3.034, 10.301], [0.018, 3.065, 10.327], [-3.123, 8.061, 10.447], [-1.55, 2.533, 11.248], [-4.635, 5.467, 11.246], [-1.568, 5.509, 11.264], [-1.503, 7.414, 11.262], [-4.711, 7.372, 11.266], [1.55, 5.54, 11.378], [-3.113, 9.472, 12.939], [-3.104, 5.319, 12.972], [-0.089, 4.822, 13.173], [-1.213, 7.735, 13.831], [1.135, 2.252, 13.89], [-1.577, 2.37, 14.057], [1.86, 4.985, 15.368], [-1.934, 4.745, 15.399], [-4.708, 4.94, 15.718], [-3.109, 7.38, 15.867], [-0.04, 6.739, 16.457], [-0.016, 3.084, 16.488], [-1.635, 8.229, 18.074], [-4.612, 6.566, 18.078], [2.245, 4.948, 18.064], [-2.293, 4.868, 18.075], [-0.002, 6.772, 19.738], [-0.038, 3.041, 19.749], [-3.126, 7.396, 20.283], [-4.68, 4.908, 20.386], [-1.983, 4.664, 20.768], [1.943, 5.154, 20.765], [-1.165, 7.633, 22.212], [1.125, 2.179, 22.212], [-1.574, 2.42, 22.618], [-0.02, 4.907, 22.685], [-3.104, 9.247, 23.242], [-3.151, 5.537, 23.242], [1.471, 5.681, 24.908], [-1.512, 4.129, 24.907], [-0.868, 7.411, 24.907], [0.822, 2.402, 24.898], [-3.093, 9.256, 26.621], [-3.165, 5.529, 26.612]]}, "structure_relaxed_in_r2scan": {"lattice_angstrom": [[3.106, 4.974, 0.0], [-6.212, 4.974, 0.0], [1.501, -0.348, 42.768]], "species": ["Sc", "Sc", "Si", "Si", "Si", "Si", "Sc", "Sc", "Sc", "Sc", "N", "N", "Al", "Al", "N", "N", "Al", "N", "N", "Al", "Al", "N", "Al", "N", "Al", "Al", "N", "N", "N", "N", "Al", "Al", "Al", "Al", "N", "Al", "N", "Al", "N", "Al", "N", "Al", "N", "Al", "N", "Al", "N", "Al", "N", "Al", "N", "Al", "N", "Al", "N", "Al", "N", "Al", "N", "Al", "N", "Al", "N", "Al", "N", "Al", "N", "Al", "N", "Al", "N", "Al", "N", "Al", "N", "Al", "N", "Al", "N", "Al", "N", "Al", "N", "Al", "N", "Al", "N", "Al", "N", "Al", "N", "Al", "N", "Al", "Al", "Al", "N", "N", "N", "Al", "N", "Al", "N", "N", "Al", "Al", "Al", "Al", "N", "N", "N", "Al", "N", "N", "Al", "Al", "N", "Sc", "Sc", "Sc", "Si", "Si", "Sc", "Si", "Si", "Sc", "Sc", "Sc", "Sc", "Si", "Si", "Sc", "Sc", "Sc", "Sc", "Sc", "Sc", "Si", "Si", "Si", "Si", "Sc", "Sc", "Sc", "Sc", "Si", "Si", "Sc", "Sc", "Sc", "Sc"], "cartesian_positions_angstrom": [[-1.538, 5.261, -15.585], [-3.09, 2.769, -15.672], [-0.391, 2.608, -15.241], [-2.663, 7.916, -15.217], [-3.701, 4.956, -13.718], [0.606, 5.583, -13.674], [1.591, 2.771, -13.332], [-1.592, 3.246, -12.952], [-1.522, 7.181, -12.886], [0.015, 0.156, -11.654], [-3.093, 7.99, -11.386], [-0.027, 2.994, -11.315], [0.045, 4.975, -11.264], [-3.16, 4.967, -11.231], [-3.094, 3.062, -11.158], [-1.551, 5.6, -10.388], [-4.633, 7.488, -10.343], [1.532, 5.531, -10.291], [-4.642, 5.6, -10.301], [-1.567, 7.517, -10.251], [-1.567, 2.431, -10.259], [1.557, 3.078, -8.536], [-1.549, 4.994, -8.552], [-1.541, 3.095, -8.512], [-4.672, 5.008, -8.528], [1.561, 4.97, -8.521], [-1.567, 8.077, -8.49], [-0.002, 5.578, -7.634], [-3.1, 5.572, -7.634], [-0.005, 0.605, -7.616], [0.006, 2.499, -7.619], [0.004, 7.477, -7.616], [-3.115, 7.468, -7.612], [-3.104, 4.988, -5.832], [-3.105, 3.089, -5.828], [-0.0, 0.015, -5.826], [-3.109, 8.061, -5.827], [-0.002, 4.99, -5.833], [0.003, 3.091, -5.831], [-1.553, 7.475, -4.931], [-1.553, 5.576, -4.931], [1.553, 2.501, -4.931], [-4.659, 5.576, -4.931], [-1.553, 2.501, -4.931], [1.553, 5.576, -4.931], [-1.553, 4.988, -3.138], [-1.553, 3.089, -3.138], [-4.659, 4.988, -3.138], [-1.553, 8.062, -3.138], [1.553, 4.988, -3.138], [1.553, 3.089, -3.138], [-3.106, 2.501, -2.242], [0.0, 5.576, -2.242], [-3.106, 7.475, -2.242], [-3.106, 5.576, -2.242], [0.0, 2.501, -2.242], [0.0, 0.602, -2.242], [0.0, 4.988, -0.448], [0.0, 3.089, -0.448], [-3.106, 4.988, -0.448], [-3.106, 3.089, -0.448], [0.0, 0.014, -0.448], [-3.106, 8.062, -0.448], [-1.553, 2.501, 0.448], [1.553, 5.576, 0.448], [-1.553, 7.475, 0.448], [-1.553, 5.576, 0.448], [1.553, 2.501, 0.448], [-4.659, 5.576, 0.448], [1.553, 4.988, 2.242], [1.553, 3.089, 2.242], [-1.553, 4.988, 2.242], [-1.553, 3.089, 2.242], [-4.659, 4.988, 2.242], [-1.553, 8.062, 2.242], [0.0, 2.501, 3.138], [0.0, 0.602, 3.138], [-3.106, 2.501, 3.138], [0.0, 5.576, 3.138], [-3.106, 7.475, 3.138], [-3.106, 5.576, 3.138], [0.0, 0.014, 4.931], [-3.106, 8.062, 4.931], [0.0, 4.988, 4.931], [0.0, 3.089, 4.931], [-3.106, 4.988, 4.931], [-3.106, 3.089, 4.931], [1.558, 2.501, 5.833], [-4.66, 5.575, 5.83], [-1.552, 2.501, 5.824], [1.553, 5.574, 5.827], [-1.557, 7.478, 5.835], [-1.551, 5.579, 5.828], [1.552, 4.981, 7.612], [-1.549, 4.988, 7.614], [-4.657, 4.991, 7.62], [-1.552, 3.09, 7.618], [1.567, 3.085, 7.636], [-1.561, 8.066, 7.642], [0.003, 7.458, 8.508], [-3.099, 5.586, 8.507], [0.003, 2.511, 8.517], [-0.009, 0.607, 8.509], [0.007, 5.566, 8.515], [-3.104, 7.483, 8.575], [-3.097, 4.933, 10.255], [-3.119, 9.987, 10.284], [0.017, 5.005, 10.313], [-3.1, 3.049, 10.287], [0.024, 3.094, 10.304], [-3.119, 8.076, 10.432], [-1.537, 2.563, 11.264], [-4.64, 5.496, 11.197], [-1.569, 5.531, 11.243], [-1.491, 7.434, 11.29], [-4.722, 7.39, 11.288], [1.555, 5.557, 11.352], [-3.115, 9.456, 12.936], [-3.139, 5.42, 13.0], [-0.127, 4.815, 13.164], [-1.181, 7.776, 13.82], [1.154, 2.335, 13.902], [-1.576, 2.329, 13.998], [1.822, 4.938, 15.314], [-1.966, 4.73, 15.358], [-4.749, 4.979, 15.683], [-3.093, 7.372, 15.856], [-0.051, 6.712, 16.428], [-0.036, 3.105, 16.457], [-1.653, 8.243, 18.04], [-4.62, 6.571, 18.046], [2.232, 4.941, 18.039], [-2.309, 4.878, 18.056], [-0.004, 6.776, 19.721], [-0.054, 3.051, 19.732], [-3.14, 7.403, 20.262], [-4.689, 4.908, 20.36], [-2.009, 4.668, 20.753], [1.951, 5.164, 20.748], [-1.164, 7.638, 22.184], [1.098, 2.183, 22.185], [-1.588, 2.428, 22.639], [-0.028, 4.912, 22.621], [-3.105, 9.254, 23.216], [-3.165, 5.549, 23.215], [1.402, 5.633, 24.895], [-1.464, 4.193, 24.894], [-0.894, 7.395, 24.888], [0.829, 2.435, 24.874], [-3.096, 9.279, 26.605], [-3.174, 5.542, 26.574]]}}], "notes_on_the_results": {"notes": ["the search could add or remove atoms at the chemical potentials given, as if from a reservoir, and the interface energy includes what that gained; had the two crystals been their only source, with pure elements left over, the same cells would give 1.62 J/m², or less if those elements reacted in turn"]}, "run_times": ["structure search with the learned potential PET-MAD (151 atoms): 833 s on 16 vCPUs (AMD EPYC).", "r²SCAN relaxation in our DFT code (151 atoms): 131 s on 16 vCPUs (AMD EPYC).", "r²SCAN single point in our DFT code (151 atoms): 491 s on 16 vCPUs (AMD EPYC)."]}